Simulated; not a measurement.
{"material": "amorphous SiO₂/largely crystalline HfO₂ with an oxide layer of 50% Al and 50% Ga", "family": "dipole layers between amorphous silica and largely crystalline hafnia", "design": {"dopant": "Ga", "codopant": "Al", "share": 50}, "added_cations_1e14_per_cm2": {"Al": 3.63, "Ga": 3.63}, "method": "Learned potentials made this structure. NEP89 quenched the two films, and PET-MAD relaxed them, and then, with every mass set to 25 u, melted the middle of the stack at 5000 K, held it at 3200 K for 4.5 ps, cooled it to 1400 K in 9 ps and then to 100 K, and relaxed it. r²SCAN at 500 eV (PAW, Γ point, dipole correction) then relaxed it for up to 12 steps, towards 0.12 eV/Å. Atoms tagged 0 stayed where the potentials put them, and those tagged 2 moved as one body. The undoped stacks' and crystalline oxides' values were calculated beforehand in the DFT code, with the same PAW files. A threshold shift is the vacuum step of a blank, which is the same stack with a layer of HfO₂, less this stack's.", "check_against_measurements": "This method missed its check: for six elements, differences between mean shifts were 0.32 V off, where 0.25 was allowed and predicting no change gives 0.44. That supports a large change's direction, and not its size. The other quantities are unchecked. Measured with Al alone, in other stacks: +40 mV for each 10¹⁴/cm² (Suarez-Segovia et al., IEEE Electron Device Letters), and +0.12 V for 0.56 nm of its oxide (Zheng et al., IEEE Transactions on Electron Devices, 2022). No measured shift was compared for Ga.", "limits": "There is no silicon channel, gate metal or fixed charge, and the layer was put at the interface by hand. The potentials have no explicit long-range electrostatics. PET-MAD's energies favour large dipoles more than r²SCAN's do, so it probably exaggerates differences between layers. The slab's free faces can set its gap. The melt's height is fixed by an assumed volume for each oxide, which the added thickness mostly repeats.", "note": "This is one small glass. Its step scatters from glass to glass by 0.6 to 1.2 V, depending on the layer, so only the mean of many is a prediction. A state's shares are as the DFT code divides it among the atoms, and another division would give other shares.", "zero_of_the_shifts": "The blank only adds HfO₂ to HfO₂, which should shift nothing, yet its vacuum step lies 0.26 ± 0.05 V from that of the stack with no layer, for an unknown cause. So the zero of these shifts is unsure by about that much, and those from the blank were mostly more negative than the measured ones.", "threshold_shift_of_all_cells_V": {"mean": 0.173, "standard_error": 0.076, "cells": 128, "mean_from_the_stack_with_no_layer": 0.437}, "r2SCAN": {"vacuum_step_hafnia_less_silica_eV": -2.29, "slab_gap_eV": 3.967, "highest_filled_state_shares": {"O": 0.94, "Si": 0.01, "Hf": 0.01, "Al": 0.02, "Ga": 0.03}, "lowest_empty_state_shares": {"O": 0.39, "Si": 0.0, "Hf": 0.61, "Al": 0.0, "Ga": 0.0}, "threshold_shift_V": 1.188, "largest_force_left_eV_per_angstrom": 0.061, "dopants": {"Al": {"effective_coordination_number": 4.02, "oxygen_bond_angstrom": 1.78, "share_of_its_oxygens_on_Si": 0.27, "share_of_its_oxygens_on_Hf": 0.47}, "Ga": {"effective_coordination_number": 3.98, "oxygen_bond_angstrom": 1.86, "share_of_its_oxygens_on_Si": 0.21, "share_of_its_oxygens_on_Hf": 0.5}}, "Si_O_Si_bridges": 45, "oxygens_on_one_Si": 6, "O_O_bonds": 0}, "structure_from_the_learned_potentials": {"cell_angstrom": [10.5, 10.5, 28.0], "elements": "O Si O Si O O Si Si O Si O Si O O O O Si O O O O Si Si O O O Si O O O O O Si O O O O Si O O O O Si O O Si Si Si O O O Si O O Si O O O O O O Si Si O O O O O Si Si Si Si O O O O O Hf O Hf O Hf O O O O Hf O O O Hf O O O Hf Hf O O O O O Hf O O O Hf O O O O O Hf Hf Hf Hf Hf Hf O O Hf O O O O Hf Hf O Hf O O Hf O Hf O O O O Hf Hf Hf O O O O O O O O Al Ga O Ga O O O O O O Al Ga Ga Al O Al", "tags": "11000111100000111010100001100110101010001001010000001100100111111111110012121112111122121221121111122122122212211212212221221212222211112212121111111111111111111111", "positions_angstrom": [[0.9, 8.947, 12.943], [6.857, 2.336, 10.989], [5.775, 4.204, 5.283], [0.482, 7.724, 5.926], [7.397, 4.171, 7.293], [2.889, 3.901, 9.787], [5.591, 10.189, 10.74], [0.911, 2.042, 12.909], [6.933, 6.453, 12.361], [7.151, 4.893, 5.846], [1.87, 5.605, 8.162], [2.647, 4.184, 8.172], [4.549, 8.046, 6.184], [10.038, 4.964, 7.158], [6.901, 2.6, 9.38], [7.129, 5.278, 9.993], [6.377, 6.599, 9.51], [0.224, 9.252, 5.382], [7.609, 7.675, 9.439], [6.677, 8.81, 7.297], [5.697, 1.221, 11.284], [1.114, 0.074, 5.835], [10.056, 5.0, 5.527], [2.691, 8.866, 8.087], [0.391, 0.531, 7.203], [1.266, 5.135, 11.528], [2.534, 4.107, 11.393], [0.072, 7.45, 7.502], [1.223, 1.496, 5.053], [10.086, 5.635, 9.552], [8.933, 9.75, 11.681], [8.544, 4.627, 5.022], [2.767, 9.07, 9.714], [0.797, 4.043, 5.046], [1.968, 2.684, 11.912], [3.434, 2.932, 5.338], [6.718, 10.131, 9.553], [5.918, 7.465, 6.815], [4.088, 4.281, 7.437], [10.306, 6.548, 5.044], [1.746, 1.239, 14.107], [8.363, 1.619, 7.388], [0.286, 5.98, 8.182], [6.714, 3.704, 11.88], [2.669, 10.062, 5.888], [7.461, 5.124, 11.58], [9.507, 0.617, 8.01], [7.537, 9.067, 8.643], [5.611, 6.534, 8.108], [2.092, 7.518, 5.874], [8.942, 9.605, 8.115], [4.738, 3.371, 6.24], [8.293, 1.789, 11.473], [9.776, 1.018, 9.552], [7.131, 2.637, 7.778], [1.788, 3.089, 7.3], [9.068, 5.078, 11.845], [5.706, 2.26, 7.011], [6.842, 6.506, 5.878], [3.484, 9.597, 14.397], [4.099, 9.914, 10.1], [9.413, 0.7, 11.093], [5.662, 7.47, 12.073], [5.221, 7.032, 10.557], [3.672, 4.46, 12.483], [2.563, 7.816, 10.824], [5.949, 9.09, 11.888], [1.283, 9.648, 10.244], [1.114, 8.438, 11.369], [10.347, 5.76, 11.13], [1.808, 2.898, 5.662], [3.081, 8.616, 6.522], [7.528, 0.097, 17.14], [2.05, 9.051, 22.974], [7.294, 5.115, 17.42], [5.55, 9.049, 22.97], [3.809, 9.568, 17.69], [0.449, 6.752, 18.855], [10.424, 8.45, 17.947], [3.801, 2.652, 22.536], [0.674, 3.2, 17.815], [4.058, 1.239, 18.076], [4.212, 2.056, 14.043], [1.945, 0.502, 19.146], [3.803, 4.121, 21.145], [7.302, 4.12, 21.154], [5.349, 4.3, 17.389], [2.059, 6.608, 22.918], [2.737, 7.262, 15.291], [0.3, 4.124, 21.157], [7.3, 2.647, 22.54], [0.868, 9.386, 15.76], [5.559, 7.884, 18.843], [9.05, 6.607, 22.925], [3.814, 6.871, 18.904], [0.105, 1.627, 18.913], [5.626, 0.221, 19.176], [3.53, 3.177, 17.819], [2.149, 7.999, 18.937], [2.054, 3.8, 22.966], [7.304, 1.395, 20.954], [5.883, 9.279, 17.35], [3.808, 6.649, 20.96], [0.292, 1.398, 20.959], [4.989, 0.867, 16.228], [5.553, 5.238, 21.442], [0.298, 9.37, 21.16], [7.303, 6.648, 20.963], [5.249, 3.929, 15.398], [3.799, 9.369, 21.153], [9.048, 3.799, 22.974], [9.259, 4.24, 17.462], [2.117, 4.485, 17.038], [3.802, 7.9, 22.547], [1.773, 9.572, 17.669], [0.3, 7.903, 22.554], [9.05, 5.24, 21.45], [2.454, 0.896, 16.52], [5.551, 1.356, 22.906], [7.3, 7.9, 22.55], [3.799, 1.394, 20.954], [9.083, 0.259, 19.404], [7.302, 9.367, 21.156], [5.552, 6.605, 22.919], [9.118, 9.326, 16.575], [0.299, 2.652, 22.544], [5.936, 2.532, 18.115], [5.551, 10.483, 21.437], [0.302, 6.65, 20.968], [9.048, 9.051, 22.978], [2.049, 10.487, 21.443], [5.548, 3.797, 22.967], [7.218, 6.604, 18.808], [8.889, 8.533, 14.8], [8.826, 2.79, 18.826], [9.11, 5.754, 19.259], [2.048, 1.36, 22.911], [9.048, 10.487, 21.444], [7.391, 1.288, 18.809], [2.053, 5.24, 21.444], [2.446, 4.043, 15.214], [9.046, 1.356, 22.917], [2.075, 5.482, 19.268], [5.493, 5.394, 19.291], [10.429, 0.508, 17.265], [7.271, 1.847, 14.118], [9.551, 0.548, 14.734], [10.423, 7.362, 11.343], [8.89, 2.248, 14.468], [1.858, 8.573, 14.455], [4.631, 7.261, 13.239], [0.718, 0.823, 15.578], [8.918, 3.186, 15.943], [0.206, 0.908, 12.023], [10.272, 2.914, 13.611], [0.316, 5.637, 17.164], [5.581, 8.202, 15.83], [7.772, 8.095, 17.604], [4.275, 7.975, 14.747], [5.814, 2.123, 14.997], [9.458, 9.536, 13.414], [3.419, 0.764, 14.94], [3.831, 5.724, 17.267], [3.805, 3.814, 14.12]]}, "structure_after_r2SCAN": {"cell_angstrom": [10.5, 10.5, 28.0], "elements": "O Si O Si O O Si Si O Si O Si O O O O Si O O O O Si Si O O O Si O O O O O Si O O O O Si O O O O Si O O Si Si Si O O O Si O O Si O O O O O O Si Si O O O O O Si Si Si Si O O O O O Hf O Hf O Hf O O O O Hf O O O Hf O O O Hf Hf O O O O O Hf O O O Hf O O O O O Hf Hf Hf Hf Hf Hf O O Hf O O O O Hf Hf O Hf O O Hf O Hf O O O O Hf Hf Hf O O O O O O O O Al Ga O Ga O O O O O O Al Ga Ga Al O Al", "tags": "11000111100000111010100001100110101010001001010000001100100111111111110012121112111122121221121111122122122212211212212221221212222211112212121111111111111111111111", "positions_angstrom": [[1.012, 9.048, 12.903], [6.893, 2.351, 10.986], [5.775, 4.204, 5.283], [0.482, 7.724, 5.926], [7.397, 4.171, 7.293], [2.954, 3.942, 9.75], [5.616, 10.197, 10.74], [1.092, 2.132, 12.793], [6.95, 6.454, 12.371], [7.151, 4.893, 5.846], [1.87, 5.605, 8.162], [2.647, 4.184, 8.172], [4.549, 8.046, 6.184], [10.038, 4.964, 7.158], [6.901, 2.603, 9.381], [7.151, 5.289, 9.993], [6.378, 6.599, 9.51], [0.224, 9.252, 5.382], [7.601, 7.682, 9.448], [6.677, 8.81, 7.297], [5.758, 1.218, 11.309], [1.114, 0.074, 5.835], [10.056, 5.0, 5.527], [2.691, 8.866, 8.087], [0.391, 0.531, 7.203], [1.291, 5.13, 11.499], [2.628, 4.204, 11.327], [0.072, 7.45, 7.502], [1.223, 1.496, 5.053], [10.085, 5.694, 9.566], [9.035, 9.837, 11.674], [8.544, 4.627, 5.022], [2.793, 9.087, 9.7], [0.797, 4.043, 5.046], [2.178, 2.737, 11.823], [3.434, 2.932, 5.338], [6.733, 10.14, 9.553], [5.918, 7.465, 6.815], [4.088, 4.281, 7.437], [10.306, 6.548, 5.044], [1.96, 1.332, 13.951], [8.363, 1.619, 7.388], [0.286, 5.98, 8.182], [6.725, 3.723, 11.874], [2.669, 10.062, 5.888], [7.483, 5.137, 11.576], [9.507, 0.617, 8.01], [7.537, 9.067, 8.643], [5.611, 6.534, 8.108], [2.092, 7.518, 5.874], [8.942, 9.605, 8.115], [4.738, 3.371, 6.24], [8.362, 1.864, 11.442], [9.821, 1.056, 9.522], [7.131, 2.637, 7.778], [1.788, 3.089, 7.3], [9.091, 5.098, 11.855], [5.706, 2.26, 7.011], [6.842, 6.506, 5.878], [3.669, 9.763, 14.309], [4.122, 9.933, 10.101], [9.484, 0.782, 11.063], [5.679, 7.472, 12.082], [5.232, 7.02, 10.576], [3.789, 4.645, 12.346], [2.604, 7.832, 10.813], [5.961, 9.089, 11.885], [1.303, 9.657, 10.22], [1.165, 8.457, 11.353], [10.373, 5.78, 11.139], [1.808, 2.898, 5.662], [3.081, 8.616, 6.522], [7.761, 0.463, 16.976], [2.303, 9.453, 22.779], [7.531, 5.481, 17.216], [5.803, 9.451, 22.775], [4.031, 9.868, 17.582], [0.681, 7.092, 18.667], [10.641, 8.821, 17.87], [4.054, 3.054, 22.341], [0.907, 3.583, 17.613], [4.259, 1.596, 17.931], [4.402, 2.283, 13.935], [2.207, 0.898, 18.98], [4.056, 4.523, 20.95], [7.555, 4.522, 20.959], [5.603, 4.643, 17.19], [2.312, 7.01, 22.723], [2.856, 7.529, 15.372], [0.553, 4.526, 20.962], [7.553, 3.049, 22.346], [1.075, 9.682, 15.673], [5.809, 8.248, 18.705], [9.303, 7.009, 22.73], [4.066, 7.252, 18.703], [0.341, 2.033, 18.73], [5.871, 0.59, 19.008], [3.756, 3.524, 17.635], [2.373, 8.334, 18.795], [2.307, 4.202, 22.771], [7.557, 1.797, 20.759], [6.105, 9.64, 17.189], [4.062, 7.051, 20.765], [0.546, 1.8, 20.764], [5.214, 1.089, 16.096], [5.806, 5.64, 21.247], [0.551, 9.772, 20.965], [7.556, 7.05, 20.768], [5.472, 4.194, 15.214], [4.052, 9.771, 20.958], [9.301, 4.201, 22.779], [9.482, 4.601, 17.237], [2.36, 4.873, 16.849], [4.055, 8.302, 22.352], [2.005, 9.908, 17.558], [0.553, 8.305, 22.358], [9.303, 5.642, 21.255], [2.695, 1.194, 16.367], [5.805, 1.758, 22.711], [7.554, 8.302, 22.355], [4.052, 1.796, 20.759], [9.327, 0.653, 19.218], [7.556, 9.769, 20.961], [5.805, 7.007, 22.724], [9.355, 9.677, 16.474], [0.552, 3.054, 22.349], [6.16, 2.868, 17.892], [5.804, 10.885, 21.242], [0.555, 7.052, 20.773], [9.301, 9.453, 22.783], [2.302, 10.889, 21.248], [5.801, 4.199, 22.772], [7.455, 6.959, 18.623], [9.091, 8.717, 14.792], [9.062, 3.176, 18.627], [9.347, 6.105, 19.073], [2.302, 1.762, 22.716], [9.302, 10.889, 21.249], [7.629, 1.666, 18.616], [2.306, 5.642, 21.249], [2.665, 4.336, 15.053], [9.3, 1.758, 22.722], [2.327, 5.84, 19.069], [5.74, 5.752, 19.101], [10.671, 0.874, 17.126], [7.467, 2.027, 14.024], [9.734, 0.744, 14.667], [10.478, 7.376, 11.412], [9.078, 2.445, 14.369], [2.02, 8.783, 14.4], [4.683, 7.287, 13.293], [0.939, 1.113, 15.449], [9.112, 3.474, 15.779], [0.305, 1.029, 11.945], [10.505, 3.041, 13.531], [0.534, 6.002, 16.958], [5.758, 8.438, 15.763], [7.996, 8.476, 17.481], [4.414, 8.147, 14.751], [6.012, 2.366, 14.884], [9.615, 9.691, 13.385], [3.637, 0.956, 14.799], [4.112, 6.059, 17.088], [4.012, 4.042, 13.978]]}, "run_times": ["melt and quench of 2 cells with the learned potential PET-MAD, 64 runs (164 atoms): 2,013 to 5,082 s each on 4 vCPUs (AMD EPYC, Intel Xeon).", "r²SCAN relaxation, 128 runs (164 atoms): 107 to 628 s each on 16 vCPUs (AMD EPYC, Intel Xeon).", "HSE06 single point, 4 runs (164 atoms): 346 to 918 s each on 16 vCPUs (AMD EPYC, Intel Xeon)."]}